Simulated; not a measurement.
{"material": "amorphous Al₇₆B₁₈Si₆ oxide", "nominal_atomic_percent": {"Al": 30.04, "B": 7.11, "O": 60.47, "Si": 2.37}, "how_its_cells_were_made": "The learned potential PET-MAD-S 1.6 cooled 6 melts of about 99 atoms (starting temperature 3200 to 3700 K) at 87 to 100 K/ps, with its pressure corrected to DFT's, to 45% of their starting temperature, and then to 300 K in a few ps. VASP, in r²SCAN+rVV10 without spin, then relaxed each glass's atoms and volume at 0 K. Springs kept the hot anions from pairing. So fast a quench leaves more disorder than a real glass has, and the composition may really crystallise or unmix.", "cell": "Number 5 of 6. One cell's values scatter about the glass's.", "atoms_in_the_cell": {"Al": 29, "B": 7, "O": 60, "Si": 3}, "structure": {"method": "A learned potential's quench, last relaxed in r²SCAN+rVV10 by our DFT code.", "cubic_cell_side_angstrom": 10.242, "positions_angstrom": {"Al": [[3.35, 8.85, 6.81], [7.49, 7.35, 3.04], [2.33, 0.08, 4.03], [7.42, 0.34, 7.64], [3.03, 6.39, 4.07], [0.2, 5.85, 2.83], [7.89, 7.83, 8.58], [0.22, 10.06, 9.52], [0.76, 5.26, 0.23], [0.68, 7.21, 8.08], [0.14, 0.51, 2.03], [9.2, 0.96, 4.79], [5.07, 6.36, 6.89], [3.35, 6.98, 9.48], [8.41, 5.22, 7.83], [4.98, 8.6, 4.61], [4.9, 6.29, 2.11], [2.28, 1.57, 6.47], [0.56, 2.83, 4.22], [7.39, 7.12, 5.99], [5.14, 2.1, 6.56], [7.85, 5.8, 0.64], [9.46, 2.21, 7.39], [0.06, 8.38, 4.01], [6.76, 3.29, 8.72], [7.78, 9.29, 0.61], [7.28, 10.14, 3.26], [6.88, 2.89, 3.94], [4.32, 2.61, 9.85]], "B": [[4.71, 0.87, 3.12], [2.64, 6.13, 6.95], [0.9, 4.15, 7.39], [6.64, 4.38, 5.8], [9.52, 9.14, 6.75], [0.62, 2.35, 9.98], [8.93, 4.94, 4.93]], "O": [[0.1, 8.63, 5.76], [9.19, 7.08, 3.31], [9.08, 0.36, 6.67], [1.8, 9.59, 10.01], [5.83, 3.27, 5.36], [5.94, 0.6, 6.85], [2.16, 7.53, 7.11], [4.31, 6.58, 0.56], [1.57, 5.1, 1.79], [10.19, 8.95, 8.14], [3.81, 5.09, 2.96], [5.44, 2.02, 2.72], [1.63, 3.04, 7.13], [7.32, 0.75, 1.49], [3.32, 5.88, 5.74], [3.74, 5.97, 8.02], [6.78, 7.94, 4.54], [5.01, 3.0, 8.19], [3.45, 3.44, 0.88], [5.48, 10.1, 3.69], [6.05, 2.67, 0.11], [1.37, 5.44, 7.27], [0.18, 1.53, 8.86], [1.08, 9.56, 3.02], [0.84, 3.67, 9.78], [7.88, 1.99, 8.24], [9.88, 1.71, 3.22], [1.29, 1.1, 5.08], [3.24, 9.22, 5.05], [2.06, 3.23, 3.41], [7.43, 3.34, 2.29], [10.03, 4.62, 4.14], [8.93, 9.66, 3.84], [6.7, 6.05, 2.09], [7.16, 4.16, 7.11], [0.81, 1.67, 0.86], [3.83, 8.61, 8.79], [7.76, 4.26, 4.73], [2.63, 0.14, 7.57], [8.81, 5.93, 5.89], [9.53, 5.61, 1.19], [7.5, 1.32, 4.34], [3.42, 0.77, 2.88], [9.78, 4.01, 7.64], [9.63, 2.52, 5.63], [3.74, 1.78, 5.69], [7.1, 8.75, 2.14], [6.08, 5.68, 5.61], [1.56, 6.63, 9.61], [9.31, 6.6, 8.42], [6.76, 6.7, 7.71], [7.5, 9.56, 9.09], [4.9, 8.04, 6.35], [1.38, 6.91, 3.73], [3.92, 0.96, 9.78], [9.51, 9.77, 0.75], [7.64, 4.69, 9.49], [7.78, 7.48, 0.07], [8.18, 8.5, 6.87], [4.38, 7.39, 3.43]], "Si": [[3.08, 10.02, 9.17], [6.64, 2.2, 1.53], [2.76, 4.02, 2.22]]}}, "density": {"method": "The volume that VASP's r²SCAN+rVV10 gave after the learned potential's quench.", "known_error": "It was 4% from the measured density (root mean square) in 45 oxide glasses and dense films.", "g_per_cm3": 2.94}, "thermal_conductivity": {"method": "Calculated by the harmonic theory of Allen and Feldman, in r²SCAN+rVV10 without spin, by our plane-wave PAW DFT code. That relaxed the cell's atoms again at its volume, to 0.003 eV/Å, and found its force constants by perturbation theory, at 500 eV and Γ. They were interpolated to 4×4×4 wavevectors, with the long-ranged forces of the Born charges. A mode's diffusivity sums its couplings to the others by the heat flux, and we gave that sum's delta function a Gaussian's standard deviation of 1.7 meV, which is four spacings of the lower half of the modes. The modes have Bose–Einstein statistics, and the structure is frozen at every temperature. Anharmonicity, the long free paths of sound waves, any electrons' heat and a film's interfaces are left out.", "known_error": "It usually reads low, and it failed its check on films. For about 55 bulk oxide glasses at room temperature, it gave a median 0.8 of the measured value, and 0.65 to 1.1 for eight in ten. About a quarter of those were measured as diffusivities, which we multiplied by our own heat capacities. For 19 oxide and nitride films the median was 0.8 too, but that range was 0.5 to 1.6, and it predicted the changes between one laboratory's films no better than assuming none. In–Zn and In–Ga–Zn oxides read 0.45 to 0.75, and no oxide of Hf or Zr could be checked. Other temperatures are nearly unchecked, and the cold values can be much lower still, as Si₃N₄'s was at 100 K.", "at_300_k_w_per_m_k": 1.32, "along_x_y_and_z_at_300_k_w_per_m_k": [1.23, 1.31, 1.41], "by_temperature_w_per_m_k": {"100 K": 0.517, "150 K": 0.807, "200 K": 1.03, "250 K": 1.19, "300 K": 1.32, "400 K": 1.48, "500 K": 1.57, "600 K": 1.63}}, "dielectric_response": {"method": "Perturbation theory in r²SCAN+rVV10 by our DFT code, on a shifted 2×2×2 mesh, with the ions' part from the harmonic modes at Γ. One soft mode can dominate that part in a cell.", "known_error": "These weren't themselves checked against measurements. In 356 oxide cells both constants were a median 2% above those of a method in VASP, whose static constant erred by about 25% against measured oxides. That one was 1.6 to 1.8 times too high for five of nine films with much La or Zr, and only 0.4 to 0.6 of the four highest measured constants, those of Nb₂O₅, SrTa₂O₆, LaLuO₃ and a bismuth borate.", "electronic_dielectric_constant": 2.67, "static_dielectric_constant": 7.04, "mean_born_charges_e": {"Al": 2.78, "B": 2.29, "O": -1.77, "Si": 3.12}}, "run_times": ["r²SCAN+rVV10 relaxation, perturbation theory with a field and Allen–Feldman sums in our DFT code (99 atoms): 387 s on 16 vCPUs (AMD EPYC)."]}